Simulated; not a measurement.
{"conductor": "HfN (rock salt)", "space_group": "Fm-3m (225)", "shape": "a free-standing (111) film with both faces ending in Hf", "atoms_in_the_bare_cut's_repeat": "Hf5N4", "nominal_thickness_nm_at_r²SCAN's_lattice": 1.17, "series": ["The (111) films of HfN (rock salt) with both faces ending in Hf", "Conductors' bare films of about 1.15 nm in thickness"], "about": "The ballistic conductance counts the channels that are open along the current, with the atoms at rest. It's the most that this perfect periodic structure could pass, with ideal contacts, and isn't a resistivity: a real line conducts far less once it's longer than a mean free path, and roughness can scatter its surface's states most.", "method": "Plane-wave PAW DFT in VASP, in r²SCAN, PBEsol, RPBE and PBEsol+SOC, at 450 eV, with the datasets N and Hf_pv, about 15 Å of vacuum and no dipole correction. The structure is r²SCAN's, and in PBEsol and RPBE it's scaled evenly to that method's own bulk volume, without being relaxed again. PBEsol+SOC adds spin–orbit coupling to PBEsol's converged potential, without further self-consistency. The self-consistent run, which gives the work function, has a Gaussian smearing of 0.06 eV, and k-points that span 60 Å or more. In its fixed potential we took the bands and their slopes at 1015 k-points in r²SCAN, on a mesh that is 3 times as fine near the Fermi level. Our own script then continued each level linearly across its cell of that mesh, found the chemical potential at 300 K, and averaged the number of open channels over the electrons' energies. The bulk's values are calculated likewise, along the same direction. The nominal thickness is that of a layer that holds the conductor's atoms at the bulk's mean volume for an atom. The excess energy is at 0 K, over as much of the bulk crystal as its atoms make, with the rest as Hf metal. That is a lower bound, as the conductor may form a richer compound before it can stand beside that element. 1 fΩ m² is 10⁻¹⁵ Ω m², and one quantum is 77.5 µS.", "structure_found_by": "It's a flat cut through the crystal. It keeps r²SCAN's bulk lattice along its plane, in the shortest repeat. PBEsol relaxed all its atoms, both as cut and from a shaken start with no symmetry. The shaken one ended no lower, to within 5 meV, so r²SCAN then relaxed the other. Longer repeats and other packings weren't searched, so it needn't be the lowest form, and a real film might reconstruct or break up. r²SCAN's relaxation has 0.1 eV of smearing, and k-points that span 40 Å or more. With those it also tried a start with parallel moments and one with mixed signs. The cell is 0.064 eV lower with moments, so it was relaxed again with them, and the other methods start from those. Each method's final run also started from larger moments, whose state is taken, with no further relaxation, if it's over 3 meV lower. Another magnetic order may be lower still.", "tests": "Our sums gave free electrons' exact conductance within 1% in one, two and three dimensions, but they can miscount at a node or a small gap, usually upwards, unless the mesh there is very fine. Several metals' bulk conductances are within about 1% of those that a second code, our DFT code, gave by another method, and CoSi's and CuAl2's within 3%. A finer mesh moved most tested bulks' by at most about 1%. In seven films, of Cu, Ru, Mo, NiAl, MoP, CoSi and NbAs, a cutoff of 600 eV, 5 Å more vacuum, denser k-points or a finer mesh for the bands moved r²SCAN's conductance by at most 1.1%, its excess energy by 0.4% and its work function by 0.03 eV (0.7%). ", "lab_check": "The conductance hasn't been checked against measurements. The work functions missed our check, on 24 clean faces of ten elements, in films of 1.5 nm or more, against Derry, Kern and Worth's recommended values (as arXiv:1902.07811 quotes them). On average r²SCAN's were 0.28 eV (5.9%) off, PBEsol's 0.20 eV (4.2%) and RPBE's 0.41 eV (8.7%), mostly too low, where our mark was 5%. Their changes between faces were 38 to 43% off, against a mark of 35%, though about 89% had the right sign.", "doubts": ["Some of these results are doubtful; see the notes after them."], "results": {"r²SCAN": {"ballistic_conductance_along": {"[10-1]": {"in_quanta_of_2e2_over_h_per_nm_of_width": 8.57, "per_area_of_the_cross_section_per_fOhm_m2": 0.567, "the_bulk's_per_fOhm_m2": 1.15, "over_the_bulk's": 0.491, "quanta_with_the_chemical_potential_shifted_by_eV": {"-0.2": 8.44, "-0.1": 8.44, "+0.1": 8.58, "+0.2": 9.66}, "percent_in_the_up_spin": 46, "conductivity_over_the_bulk's_if_all_states_had_one_lifetime": 0.181}, "[1-21]": {"in_quanta_of_2e2_over_h_per_nm_of_width": 8.43, "per_area_of_the_cross_section_per_fOhm_m2": 0.558, "the_bulk's_per_fOhm_m2": 1.16, "over_the_bulk's": 0.482, "quanta_with_the_chemical_potential_shifted_by_eV": {"-0.2": 8.54, "-0.1": 8.4, "+0.1": 8.51, "+0.2": 9.69}, "percent_in_the_up_spin": 45, "conductivity_over_the_bulk's_if_all_states_had_one_lifetime": 0.181}}, "density_of_states_at_the_chemical_potential_per_eV_and_atom_of_the_conductor": 0.428, "the_bulk's_density_of_states": 0.293, "work_function_eV": 4.47, "excess_energy_eV_per_atom": 0.253, "excess_energy_per_nominal_surface_J_m2": 2.07, "moments_in_the_atoms'_spheres_muB": {"least": -0.03, "most": 0.35, "sum": 0.68}}, "PBEsol": {"lengths_scaled_by": 0.9955, "ballistic_conductance_along": {"[10-1]": {"in_quanta_of_2e2_over_h_per_nm_of_width": 14.2, "per_area_of_the_cross_section_per_fOhm_m2": 0.942, "the_bulk's_per_fOhm_m2": 1.17, "over_the_bulk's": 0.805, "quanta_with_the_chemical_potential_shifted_by_eV": {"-0.2": 11.5, "-0.1": 12.9, "+0.1": 12.6, "+0.2": 11.3}, "conductivity_over_the_bulk's_if_all_states_had_one_lifetime": 0.272}, "[1-21]": {"in_quanta_of_2e2_over_h_per_nm_of_width": 14.4, "per_area_of_the_cross_section_per_fOhm_m2": 0.957, "the_bulk's_per_fOhm_m2": 1.17, "over_the_bulk's": 0.815, "quanta_with_the_chemical_potential_shifted_by_eV": {"-0.2": 11.6, "-0.1": 13.1, "+0.1": 12.7, "+0.2": 11.4}, "conductivity_over_the_bulk's_if_all_states_had_one_lifetime": 0.272}}, "density_of_states_at_the_chemical_potential_per_eV_and_atom_of_the_conductor": 0.787, "the_bulk's_density_of_states": 0.297, "work_function_eV": 4.55, "excess_energy_eV_per_atom": 0.263, "excess_energy_per_nominal_surface_J_m2": 2.18, "moments_in_the_atoms'_spheres_muB": "none", "another_state_of_the_spins": {"from": "larger starting moments", "the_cell's_energy_over_the_state_above_eV": 0.001, "moments_muB": {"least": 0.0, "most": 0.1, "sum": 0.21}}}, "RPBE": {"lengths_scaled_by": 1.0108, "ballistic_conductance_along": {"[10-1]": {"in_quanta_of_2e2_over_h_per_nm_of_width": 10.2, "per_area_of_the_cross_section_per_fOhm_m2": 0.667, "the_bulk's_per_fOhm_m2": 1.13, "over_the_bulk's": 0.59, "quanta_with_the_chemical_potential_shifted_by_eV": {"-0.2": 11.2, "-0.1": 10.4, "+0.1": 9.59, "+0.2": 10.5}, "percent_in_the_up_spin": 45, "conductivity_over_the_bulk's_if_all_states_had_one_lifetime": 0.22}, "[1-21]": {"in_quanta_of_2e2_over_h_per_nm_of_width": 10.1, "per_area_of_the_cross_section_per_fOhm_m2": 0.661, "the_bulk's_per_fOhm_m2": 1.13, "over_the_bulk's": 0.583, "quanta_with_the_chemical_potential_shifted_by_eV": {"-0.2": 11.4, "-0.1": 10.5, "+0.1": 9.48, "+0.2": 10.5}, "percent_in_the_up_spin": 44, "conductivity_over_the_bulk's_if_all_states_had_one_lifetime": 0.22}}, "density_of_states_at_the_chemical_potential_per_eV_and_atom_of_the_conductor": 0.554, "the_bulk's_density_of_states": 0.315, "work_function_eV": 4.32, "excess_energy_eV_per_atom": 0.228, "excess_energy_per_nominal_surface_J_m2": 1.83, "moments_in_the_atoms'_spheres_muB": {"least": -0.02, "most": 0.32, "sum": 0.64}}, "PBEsol+SOC": {"lengths_scaled_by": 0.9955, "ballistic_conductance_along": {"[10-1]": {"in_quanta_of_2e2_over_h_per_nm_of_width": 13.3, "per_area_of_the_cross_section_per_fOhm_m2": 0.886, "the_bulk's_per_fOhm_m2": 1.15, "over_the_bulk's": 0.772, "quanta_with_the_chemical_potential_shifted_by_eV": {"-0.2": 11.3, "-0.1": 12.3, "+0.1": 11.7, "+0.2": 10.6}, "conductivity_over_the_bulk's_if_all_states_had_one_lifetime": 0.256}, "[1-21]": {"in_quanta_of_2e2_over_h_per_nm_of_width": 13.6, "per_area_of_the_cross_section_per_fOhm_m2": 0.906, "the_bulk's_per_fOhm_m2": 1.15, "over_the_bulk's": 0.785, "quanta_with_the_chemical_potential_shifted_by_eV": {"-0.2": 11.4, "-0.1": 12.5, "+0.1": 11.9, "+0.2": 10.7}, "conductivity_over_the_bulk's_if_all_states_had_one_lifetime": 0.256}}, "density_of_states_at_the_chemical_potential_per_eV_and_atom_of_the_conductor": 0.764, "the_bulk's_density_of_states": 0.295}}, "agreement_on_the_conductance_per_area": {"[10-1]": {"range_across_methods_as_percent_of_their_mean": 49, "it_is": "below the bulk's in every method"}, "[1-21]": {"range_across_methods_as_percent_of_their_mean": 52, "it_is": "below the bulk's in every method"}}, "inside_the_film": {"about": "In r²SCAN. The shares of the conductance along [10-1] weigh each state by its projections on the atoms' spheres, which favour d orbitals.", "layers": 9, "spacings_of_the_top_layers_in_the_bulk_and_here_A": [[1.301, 1.315], [1.301, 1.242], [1.301, 1.334]], "percent_of_the_conductance_by_layer_from_the_top": [["Hf", 23.2], ["N", 3.2], ["Hf", 9.2], ["N", 3.7], ["Hf", 21.5], ["N", 3.7], ["Hf", 9.2], ["N", 3.2], ["Hf", 23.2]]}, "structure_in_r²SCAN": {"repeat_A": [[3.1866, 0.0, 0.0], [1.5933, 2.7597, 0.0]], "currents'_directions": {"[10-1]": [1.0, 0.0, 0.0], "[1-21]": [0.0, -1.0, 0.0]}, "atoms_A": [["Hf", 1.593, 0.92, 7.499], ["N", 3.187, 1.84, 8.813], ["Hf", 0.0, 0.0, 10.055], ["N", 1.593, 0.92, 11.389], ["Hf", 3.187, 1.84, 12.7], ["N", 0.0, 0.0, 14.011], ["Hf", 1.593, 0.92, 15.345], ["N", 3.187, 1.84, 16.587], ["Hf", 0.0, 0.0, 17.901]], "their_moments_muB": [0.34, 0.0, -0.03, 0.0, 0.04, 0.0, -0.03, 0.0, 0.34]}, "notes_on_the_results": {"doubts": ["It has moments in r²SCAN, unlike the bulk in these runs. r²SCAN tends to overestimate a metal's moments, so they may be too large or spurious.", "The methods differ by over half on the largest moment, which is part of their spread.", "In PBEsol two starts ended in different states of the spins. "]}, "run_times": ["r²SCAN relaxation of a bulk crystal, in VASP, 4 runs (2 atoms): 24 to 68 s each on 16 vCPUs (AMD EPYC, Intel Xeon).", "r²SCAN bands of a bulk crystal, in VASP (2 atoms): 215 s on 16 vCPUs (AMD EPYC).", "PBEsol relaxation of a bulk crystal, in VASP, 4 runs (2 atoms): 10 to 24 s each on 16 vCPUs (AMD EPYC, Intel Xeon).", "PBEsol bands of a bulk crystal, in VASP (2 atoms): 119 s on 16 vCPUs (AMD EPYC).", "RPBE relaxation of a bulk crystal, in VASP, 4 runs (2 atoms): 7 to 20 s each on 16 vCPUs (AMD EPYC).", "RPBE bands of a bulk crystal, in VASP (2 atoms): 96 s on 16 vCPUs (Intel Xeon).", "PBEsol bands with spin–orbit coupling of a bulk crystal, in VASP (2 atoms): 427 s on 16 vCPUs (Intel Xeon).", "PBEsol relaxation of a film, in VASP, 2 runs (9 atoms): 86 to 413 s each on 16 vCPUs (AMD EPYC).", "r²SCAN relaxation of a film, in VASP, 2 runs (9 atoms): 366 to 379 s each on 16 vCPUs (AMD EPYC, Intel Xeon).", "r²SCAN single point of a film, in VASP, 3 runs (9 atoms): 341 to 501 s each on 16 vCPUs (AMD EPYC, Intel Xeon).", "r²SCAN bands of a film, in VASP (9 atoms): 7,137 s on 16 vCPUs (AMD EPYC).", "r²SCAN single point of a bulk crystal, in VASP, 2 runs (2 atoms): 58 to 69 s each on 16 vCPUs (AMD EPYC).", "PBEsol bands of a film, in VASP (9 atoms): 3,538 s on 16 vCPUs (AMD EPYC).", "PBEsol single point of a film, in VASP (9 atoms): 682 s on 16 vCPUs (AMD EPYC).", "PBEsol single point of a bulk crystal, in VASP, 2 runs (2 atoms): 34 to 43 s each on 16 vCPUs (AMD EPYC).", "RPBE bands of a film, in VASP (9 atoms): 2,495 s on 16 vCPUs (AMD EPYC).", "RPBE single point of a film, in VASP (9 atoms): 141 s on 16 vCPUs (Intel Xeon).", "RPBE single point of a bulk crystal, in VASP, 2 runs (2 atoms): 26 to 43 s each on 16 vCPUs (Intel Xeon).", "PBEsol bands with spin–orbit coupling of a film, in VASP (9 atoms): 7,758 s on 16 vCPUs (AMD EPYC)."]}